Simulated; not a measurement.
{"formula": "BaCuTiS3", "space_group": "Cmcm", "property": "electric field gradients and quadrupole couplings", "method": {"name": "r²SCAN", "program": "dft", "known_error": "In our tests on 74 crystals, none a known magnet or with a U, 83 quadrupole couplings lay typically 10% from the measured ones, but small ones can be far off, and in four salts with nearly degenerate d orbitals Fe's Mössbauer splittings were mostly 1.6 to 3 times too large."}, "notes": ["The gradients are for atoms at rest. Vzz is the tensor's principal value of largest size. A coupling is the size of eQVzz/h, for the isotope's tabulated quadrupole moment Q (Stone, IAEA, INDC(NDS)-0833, 2021). A site's number counts its element's sites in the structure's order.", "The gradients are those of the magnetic state, whose order, uneven filling of the orbitals or slight distortion can give a site a gradient or an asymmetry that the structure's symmetry forbids. Where it makes a site's atoms differ, the largest is given. An NQR line leaves out the hyperfine field of that order, which would split it.", "The remaining notes are on the crystal's structure and ground state.", "r²SCAN can choose the wrong magnetic order, or give one to a crystal that really has none."], "caution": "Some of these results are doubtful; see the notes after them.", "structure": {"cell": {"a": 3.868, "b": 13.357, "c": 9.533}, "sites": [["Ba", "4c", 0, 0.251, 0.25], ["Cu", "4c", 0, 0.5306, 0.25], ["Ti", "4a", 0, 0, 0], ["S", "4c", 0, 0.9366, 0.25], ["S", "8f", 0, 0.3767, 0.5497]], "relaxed_in": "r²SCAN", "starting_structure": "a calculated one from the Alexandria database"}, "values": {"sites": {"Ba": {"Vzz_1e21_V_per_m2": 4.83, "asymmetry": 0.4, "isotope": "137Ba", "quadrupole_coupling_size_MHz": 27.5, "highest_NQR_line_MHz": 14.1}, "Cu": {"Vzz_1e21_V_per_m2": 0.3, "asymmetry": 0.21, "Vzz_axis": "along b", "isotope": "63Cu", "quadrupole_coupling_size_MHz": 1.61, "highest_NQR_line_MHz": 0.812}, "Ti": {"Vzz_1e21_V_per_m2": 5.43, "asymmetry": 0.87, "isotope": "49Ti", "quadrupole_coupling_size_MHz": 32.4, "highest_NQR_line_MHz": 6.38}, "S1": {"Vzz_1e21_V_per_m2": 2.25, "asymmetry": 0.56, "isotope": "33S", "quadrupole_coupling_size_MHz": 3.77, "highest_NQR_line_MHz": 1.98}, "S2": {"Vzz_1e21_V_per_m2": 2.94, "asymmetry": 0.83, "isotope": "33S", "quadrupole_coupling_size_MHz": 4.94, "highest_NQR_line_MHz": 2.74}}}, "ground_state": {"method": "r²SCAN", "program": "dft", "energy_above_hull_meV_per_atom": 44, "magnetic_order": "ferromagnetic", "kind_of_order_is_decided_in_this_method": false}, "notes_on_the_results": {"notes": ["By Löwdin's projections, Cu's d orbitals hold 9.73 electrons, and dxy + dx²−y² − (dxz + dyz)/2 − dz² is −0.01, with z along the axis of Vzz. These counts move charge from anions to cations, so they compare only between sites with like neighbours, and to about 0.03 electron. A positive imbalance makes Vzz more positive, but uneven p orbitals, which aren't counted, often outweigh it.", "Where the asymmetry is near 1, Vzz's sign and axis say little.", "The remaining notes are on the crystal's structure and ground state.", "The magnetic order is undecided, since the lowest states are too close to rank with confidence.", "Without a U, the gap in r²SCAN of a compound with moments on an open d shell can be several times too narrow."]}, "run_times": {"this_property": ["r²SCAN single point with electric field gradients (12 atoms, 192 k-points, spin-polarised): 23 s on 16 vCPUs (AMD EPYC).", "r²SCAN single point (12 atoms, 192 k-points, spin-polarised): 27 s on 16 vCPUs (AMD EPYC).", "Together these used 13 vCPU-minutes."]}}